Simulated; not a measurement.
{"formula": "Y2MgSe", "space_group": "R-3m", "property": "plasma frequency and Fermi velocity", "method": {"name": "r²SCAN+rVV10", "program": "The DFT code and BoltzTraP2 26.3.1", "known_error": "In our tests on 28 metals, its plasma frequencies missed the measured ones by 13% in the median and were mostly too high, most of all in the magnets Fe and FeSn, at 1.7 and 2.6 times the measured."}, "notes": ["BoltzTraP2 interpolated the bands from 264 irreducible k-points. The sums over the Fermi surface are at 300 K, without spin–orbit coupling. The plasma frequency is Drude's, unscreened. All electrons are taken to have one mean free path λ, which isn't calculated. Correlations that make electrons heavier are left out."], "structure": {"cell": {"a": 3.863, "c": 25.051}, "sites": [["Y", "6c", 0, 0, 0.2368], ["Mg", "3a", 0, 0, 0], ["Se", "3b", 0, 0, 0.5]], "relaxed_in": "r²SCAN+rVV10", "starting_structure": "a calculated one from the Alexandria database"}, "values": {"plasma_frequency_eV": 3.21, "rms_fermi_velocity_1e5_m_per_s": 4.05, "resistivity_times_mean_free_path_1e-16_ohm_m2": 20.1, "lowest_plasma_frequency_eV": 3.2, "highest_plasma_frequency_eV": 3.23, "resistivity_times_mean_free_path_along_best_axis_1e-16_ohm_m2": 19.6, "resistivity_times_mean_free_path_along_worst_axis_1e-16_ohm_m2": 21.2}, "ground_state": {"method": "r²SCAN+rVV10", "program": "dft", "energy_above_hull_meV_per_atom": 87, "magnetic_order": "none"}, "notes_on_the_results": {"notes": ["The plasma frequency is 3.20 eV in the ab plane and 3.23 along c, with a root mean square of 3.21. On their own k-mesh, these sums have 0.65 states per eV and atom at the Fermi level.", "The resistivity times λ is 19.6 × 10⁻¹⁶ Ω m² in the ab plane and 21.2 along c, with a harmonic mean of 20.1."]}, "run_times": {"this_property": ["r²SCAN+rVV10 single point with band energies, 2 runs (4 atoms, 400 k-points): 7 s (bands at 80 k-points) and 23 s (bands at 264 k-points) on 4 vCPUs (AMD EPYC).", "r²SCAN+rVV10 single point with band energies (4 atoms, 400 k-points, bands at 320 k-points): 16 s on 16 vCPUs (Intel Xeon).", "BoltzTraP2, band interpolation and Boltzmann transport, 2 runs (4 atoms, 3 bands): 4 s (80 irreducible k-points) and 4 s (264 irreducible k-points) on 4 vCPUs (AMD EPYC).", "Together these used 6.8 vCPU-minutes."]}}